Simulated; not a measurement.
{"material": "amorphous SiO₂/largely crystalline HfO₂ with an oxide layer of 50% Ce and 50% Dy", "family": "dipole layers between amorphous silica and largely crystalline hafnia", "design": {"dopant": "Ce", "codopant": "Dy", "share": 50}, "added_cations_1e14_per_cm2": {"Ce": 3.63, "Dy": 3.63}, "method": "Learned potentials made this structure. NEP89 quenched the two films, and PET-MAD relaxed them, and then, with every mass set to 25 u, melted the middle of the stack at 5000 K, held it at 3200 K for 4.5 ps, cooled it to 1400 K in 9 ps and then to 100 K, and relaxed it. r²SCAN in our DFT code at 500 eV (PAW, Γ point, dipole correction) then relaxed it for up to 12 steps, towards 0.12 eV/Å. Atoms tagged 0 stayed where the potentials put them, and those tagged 2 moved as one body. The undoped stacks' and crystalline oxides' values were calculated beforehand in our DFT code, with the same PAW files. A threshold shift is the vacuum step of a blank, which is the same stack with a layer of HfO₂, less this stack's. The learned potential is poor for open 4f shells, so it melted Y in place of Dy, and only the DFT relaxation tells the two apart. There Dy is trivalent, with its 4f electrons held in the core, so their levels are left out of the gap.", "check_against_measurements": "This method missed its check: for six elements, differences between mean shifts were 0.32 V off, where 0.25 was allowed and predicting no change gives 0.44. That supports a large change's direction, and not its size. The other quantities are unchecked. No measured shift was compared for Ce. Measured with Dy alone, in other stacks: about −0.25 V from a 1 nm cap, of which an unknown share reached the interface (Van Elshocht et al., Journal of Vacuum Science and Technology B 27, 209, 2009).", "limits": "There is no silicon channel, gate metal or fixed charge, and the layer was put at the interface by hand. The potentials have no explicit long-range electrostatics. PET-MAD's energies favour large dipoles more than r²SCAN's do, so it probably exaggerates differences between layers. The slab's free faces can set its gap. The melt's height is fixed by an assumed volume for each oxide, which the added thickness mostly repeats.", "note": "This is one small glass. Its step scatters from glass to glass by 0.6 to 1.2 V, depending on the layer, so only the mean of many is a prediction. A state's shares are as our DFT code divides it among the atoms, and another division would give other shares.", "caution": "Some of these results are doubtful; see the notes after them.", "zero_of_the_shifts": "The blank only adds HfO₂ to HfO₂, which should shift nothing, yet its vacuum step lies 0.26 ± 0.05 V from that of the stack with no layer, for an unknown cause. So the zero of these shifts is unsure by about that much, and those from the blank were mostly more negative than the measured ones.", "threshold_shift_of_all_cells_V": {"mean": -0.493, "standard_error": 0.064, "cells": 121, "mean_from_the_stack_with_no_layer": -0.224}, "r2SCAN": {"vacuum_step_hafnia_less_silica_eV": -1.92, "slab_gap_eV": 1.6, "highest_filled_state_shares": {"O": 0.94, "Si": 0.03, "Hf": 0.0, "Dy": 0.01, "Ce": 0.01}, "lowest_empty_state_shares": {"O": 0.03, "Si": 0.0, "Hf": 0.0, "Dy": 0.0, "Ce": 0.96}, "threshold_shift_V": 0.293, "largest_force_left_eV_per_angstrom": 0.109, "dopants": {"Ce": {"effective_coordination_number": 5.31, "oxygen_bond_angstrom": 2.24, "share_of_its_oxygens_on_Si": 0.32, "share_of_its_oxygens_on_Hf": 0.58}, "Dy": {"effective_coordination_number": 4.98, "oxygen_bond_angstrom": 2.228, "share_of_its_oxygens_on_Si": 0.5, "share_of_its_oxygens_on_Hf": 0.4}}, "Si_O_Si_bridges": 42, "oxygens_on_one_Si": 12, "O_O_bonds": 0}, "structure_from_the_learned_potentials": {"cell_angstrom": [10.5, 10.5, 29.0], "elements": "O O O Si O Si Si Si O O O O O O Si O Si Si O O O O O O Si O Si O O Si Si Si O Si O O O Si Si O O O O O O O O Si O O O Si O Si O O O O O O Si O Si O Si O Si O Si O Si O O O O O O O Hf O O O O O O Hf Hf Hf O Hf O Hf O O Hf O O O O O O O O O O Hf O O Hf O O O O Hf O Hf Hf O O O O Hf O Hf O O Hf O O O Hf Hf O O Hf Hf Hf Hf O Hf Hf O O Hf Dy O Ce Ce O O Ce O Dy O O Ce O Dy O O O O O Dy O O", "tags": "1010001111111110011110001100010101011111001110111010111000000010011100001121121121221222111112221212112112221122111122222121122111112122222122211111111111111111111111", "positions_angstrom": [[5.168, 7.73, 11.378], [4.009, 0.845, 5.644], [2.813, 0.989, 9.941], [4.506, 9.771, 5.759], [3.148, 3.468, 6.111], [2.521, 4.906, 6.708], [3.142, 5.03, 9.65], [9.398, 2.902, 9.133], [5.603, 9.118, 14.783], [3.781, 4.366, 16.387], [9.324, 2.069, 12.887], [1.718, 2.695, 11.868], [1.783, 5.652, 10.271], [7.92, 8.221, 12.025], [5.264, 1.902, 12.304], [4.399, 2.02, 8.004], [7.486, 9.611, 5.95], [4.428, 1.071, 9.425], [5.143, 5.864, 14.646], [5.127, 1.788, 10.706], [7.859, 0.392, 11.346], [7.993, 0.663, 5.809], [10.472, 0.589, 6.193], [8.596, 8.468, 5.536], [8.741, 9.523, 11.382], [7.137, 6.189, 10.471], [9.773, 7.464, 6.092], [3.448, 8.718, 5.048], [9.188, 4.302, 8.221], [4.852, 0.076, 14.798], [3.411, 1.947, 6.706], [8.185, 6.567, 11.666], [0.634, 7.739, 5.202], [2.594, 3.074, 13.189], [2.069, 1.305, 7.365], [1.168, 9.305, 14.561], [1.278, 6.944, 12.512], [1.926, 2.355, 10.273], [0.785, 6.707, 11.032], [8.474, 2.846, 10.457], [2.666, 6.396, 6.0], [0.243, 10.16, 8.589], [8.918, 8.95, 9.853], [2.998, 3.455, 9.845], [1.86, 2.054, 14.233], [9.349, 5.873, 6.019], [5.386, 10.197, 9.403], [3.634, 5.43, 15.102], [0.818, 7.968, 10.006], [8.902, 1.745, 8.087], [7.61, 6.018, 13.07], [9.834, 4.478, 6.733], [4.546, 5.521, 10.255], [8.165, 1.952, 11.813], [0.467, 2.57, 9.564], [1.863, 9.152, 6.888], [10.144, 7.732, 7.669], [6.03, 9.548, 5.177], [9.42, 3.087, 5.927], [0.948, 4.583, 6.882], [9.185, 1.55, 6.487], [3.348, 5.159, 8.065], [5.619, 6.736, 10.205], [7.209, 9.273, 7.513], [2.166, 7.961, 5.773], [6.77, 2.425, 12.568], [10.271, 8.67, 9.01], [6.189, 9.772, 18.273], [1.078, 0.036, 7.249], [4.611, 9.432, 7.356], [5.838, 8.989, 8.311], [5.655, 7.423, 8.7], [8.686, 4.18, 19.831], [0.946, 9.631, 18.41], [1.903, 4.31, 23.9], [0.859, 4.274, 20.293], [8.898, 9.611, 18.054], [4.342, 0.8, 23.95], [1.794, 9.622, 16.391], [9.042, 6.056, 17.912], [1.938, 2.563, 21.943], [6.03, 0.824, 20.3], [1.902, 0.809, 23.896], [7.154, 7.804, 23.901], [0.794, 0.818, 20.29], [5.779, 4.304, 22.427], [0.531, 4.306, 22.424], [8.448, 6.053, 23.524], [3.368, 4.202, 19.902], [7.457, 2.575, 19.782], [5.826, 0.917, 15.836], [2.418, 6.036, 19.892], [3.565, 9.549, 18.101], [4.344, 4.302, 23.951], [5.779, 0.802, 22.428], [9.592, 0.805, 23.952], [8.608, 0.529, 15.39], [1.94, 9.554, 21.942], [6.049, 7.91, 20.184], [9.595, 4.304, 23.95], [0.491, 7.991, 16.633], [1.049, 6.028, 18.467], [9.911, 2.557, 22.134], [3.425, 0.049, 15.531], [8.613, 0.817, 19.976], [8.446, 9.552, 23.526], [9.916, 9.558, 22.137], [4.663, 2.552, 22.137], [7.566, 9.539, 19.834], [6.02, 4.17, 20.156], [7.189, 6.055, 21.941], [9.914, 6.055, 22.131], [3.379, 7.867, 20.07], [4.77, 4.126, 18.316], [6.412, 7.425, 17.302], [10.128, 0.806, 18.533], [8.445, 2.554, 23.527], [4.664, 9.551, 22.134], [7.19, 9.549, 21.944], [7.154, 4.306, 23.897], [1.904, 7.803, 23.894], [4.813, 0.782, 18.648], [1.94, 6.051, 21.938], [10.24, 7.722, 18.483], [4.945, 0.592, 13.249], [4.664, 6.052, 22.134], [0.528, 0.808, 22.427], [3.375, 0.77, 20.096], [0.707, 0.803, 16.49], [8.656, 7.86, 19.873], [2.245, 9.531, 19.921], [2.221, 2.528, 19.91], [9.596, 7.802, 23.947], [3.521, 2.365, 18.115], [0.531, 7.804, 22.422], [5.782, 7.802, 22.427], [3.195, 6.052, 23.523], [3.194, 2.554, 23.526], [4.344, 7.802, 23.951], [10.231, 4.397, 18.472], [3.196, 9.551, 23.525], [7.188, 2.553, 21.944], [7.151, 0.803, 23.897], [4.877, 7.972, 18.552], [0.807, 7.185, 14.54], [0.424, 4.157, 16.49], [7.446, 9.376, 16.232], [7.283, 5.87, 15.864], [0.853, 7.842, 20.275], [10.032, 9.773, 12.275], [7.55, 2.346, 16.091], [4.153, 6.095, 18.499], [5.965, 7.539, 13.272], [8.836, 2.402, 17.952], [9.689, 6.233, 11.159], [1.914, 2.844, 16.302], [0.875, 2.553, 18.42], [7.431, 5.993, 19.579], [4.168, 2.96, 12.858], [6.547, 4.748, 17.532], [2.621, 4.484, 14.079], [6.11, 2.329, 18.202], [8.144, 4.047, 15.25], [10.48, 0.601, 13.902], [2.74, 6.732, 15.372], [8.189, 7.754, 15.192]]}, "structure_after_r2SCAN": {"cell_angstrom": [10.5, 10.5, 29.0], "elements": "O O O Si O Si Si Si O O O O O O Si O Si Si O O O O O O Si O Si O O Si Si Si O Si O O O Si Si O O O O O O O O Si O O O Si O Si O O O O O O Si O Si O Si O Si O Si O Si O O O O O O O Hf O O O O O O Hf Hf Hf O Hf O Hf O O Hf O O O O O O O O O O Hf O O Hf O O O O Hf O Hf Hf O O O O Hf O Hf O O Hf O O O Hf Hf O O Hf Hf Hf Hf O Hf Hf O O Hf Dy O Ce Ce O O Ce O Dy O O Ce O Dy O O O O O Dy O O", "tags": "1010001111111110011110001100010101011111001110111010111000000010011100001121121121221222111112221212112112221122111122222121122111112122222122211111111111111111111111", "positions_angstrom": [[5.064, 7.845, 11.306], [4.009, 0.845, 5.644], [2.896, 0.974, 9.948], [4.506, 9.771, 5.759], [3.148, 3.468, 6.111], [2.521, 4.906, 6.708], [3.094, 5.02, 9.63], [9.466, 2.896, 9.106], [6.21, 9.0, 14.702], [4.139, 4.248, 16.263], [9.505, 1.92, 12.906], [1.796, 2.654, 11.83], [1.652, 5.556, 10.12], [7.869, 8.225, 11.991], [5.515, 1.829, 12.237], [4.399, 2.02, 8.004], [7.486, 9.611, 5.95], [4.497, 1.069, 9.408], [5.377, 5.666, 14.403], [5.286, 1.772, 10.65], [7.964, 0.396, 11.331], [7.993, 0.663, 5.809], [10.472, 0.589, 6.193], [8.596, 8.468, 5.536], [8.768, 9.488, 11.362], [7.006, 6.194, 10.553], [9.773, 7.464, 6.092], [3.448, 8.718, 5.048], [9.188, 4.302, 8.221], [5.438, -0.043, 14.75], [3.411, 1.947, 6.706], [8.173, 6.605, 11.601], [0.634, 7.739, 5.202], [2.772, 2.94, 13.094], [2.069, 1.305, 7.365], [1.484, 9.11, 14.396], [1.322, 6.762, 12.413], [1.994, 2.336, 10.224], [0.766, 6.653, 10.945], [8.646, 2.852, 10.492], [2.666, 6.396, 6.0], [0.243, 10.16, 8.589], [8.922, 8.904, 9.839], [3.075, 3.447, 9.853], [2.165, 1.823, 14.11], [9.349, 5.873, 6.019], [5.422, 10.181, 9.399], [3.896, 5.285, 14.977], [0.845, 7.965, 9.989], [8.902, 1.745, 8.087], [7.675, 6.034, 13.041], [9.834, 4.478, 6.733], [4.428, 5.597, 10.304], [8.354, 1.931, 11.817], [0.548, 2.552, 9.495], [1.863, 9.152, 6.888], [10.144, 7.732, 7.669], [6.03, 9.548, 5.177], [9.42, 3.087, 5.927], [0.948, 4.583, 6.882], [9.185, 1.55, 6.487], [3.348, 5.159, 8.065], [5.517, 6.786, 10.197], [7.209, 9.273, 7.513], [2.166, 7.961, 5.773], [6.965, 2.492, 12.51], [10.287, 8.664, 8.999], [6.969, 9.496, 18.051], [1.078, 0.036, 7.249], [4.611, 9.432, 7.356], [5.838, 8.989, 8.311], [5.655, 7.423, 8.7], [9.438, 3.909, 19.714], [1.708, 9.409, 18.24], [2.696, 4.062, 23.722], [1.638, 4.038, 20.134], [9.628, 9.35, 17.909], [5.135, 0.553, 23.772], [2.314, 9.36, 16.141], [9.785, 5.818, 17.921], [2.731, 2.316, 21.766], [6.795, 0.534, 20.1], [2.695, 0.562, 23.719], [7.948, 7.557, 23.723], [1.575, 0.564, 20.123], [6.572, 4.056, 22.249], [1.324, 4.059, 22.247], [9.241, 5.805, 23.347], [4.127, 3.941, 19.715], [8.214, 2.32, 19.62], [6.306, 0.832, 15.833], [3.201, 5.786, 19.712], [4.359, 9.299, 17.937], [5.138, 4.055, 23.773], [6.572, 0.554, 22.25], [10.385, 0.558, 23.775], [9.114, 0.307, 15.324], [2.733, 9.307, 21.765], [6.826, 7.655, 19.984], [10.388, 4.057, 23.773], [1.077, 7.77, 16.535], [1.83, 5.788, 18.297], [10.704, 2.31, 21.957], [3.948, -0.174, 15.363], [9.38, 0.575, 19.832], [9.239, 9.305, 23.348], [10.709, 9.31, 21.959], [5.456, 2.305, 21.96], [8.312, 9.322, 19.659], [6.794, 3.973, 19.888], [7.982, 5.808, 21.764], [10.707, 5.808, 21.954], [4.159, 7.617, 19.875], [5.459, 3.865, 18.073], [7.077, 7.135, 16.973], [10.866, 0.559, 18.377], [9.238, 2.307, 23.35], [5.457, 9.304, 21.957], [7.984, 9.302, 21.766], [7.947, 4.059, 23.72], [2.697, 7.556, 23.716], [5.571, 0.527, 18.404], [2.733, 5.804, 21.761], [10.971, 7.464, 18.396], [5.424, 0.491, 13.2], [5.458, 5.805, 21.957], [1.321, 0.561, 22.25], [4.155, 0.538, 19.886], [1.26, 0.562, 16.358], [9.422, 7.66, 19.795], [3.031, 9.293, 19.727], [2.987, 2.27, 19.732], [10.389, 7.555, 23.769], [4.256, 2.118, 17.883], [1.324, 7.556, 22.245], [6.576, 7.554, 22.25], [3.988, 5.804, 23.345], [3.987, 2.306, 23.348], [5.137, 7.554, 23.773], [10.967, 4.178, 18.354], [3.989, 9.304, 23.347], [7.981, 2.305, 21.767], [7.944, 0.556, 23.72], [5.637, 7.721, 18.36], [0.964, 6.999, 14.469], [1.011, 3.877, 16.379], [8.228, 9.004, 16.082], [7.695, 5.618, 15.307], [1.648, 7.599, 20.117], [10.083, 9.625, 12.241], [8.161, 2.238, 16.002], [4.947, 5.838, 18.316], [5.863, 7.484, 13.166], [9.52, 2.16, 17.798], [9.645, 6.257, 11.065], [2.518, 2.559, 16.163], [1.601, 2.301, 18.279], [8.224, 5.774, 19.507], [4.34, 2.778, 12.808], [7.053, 4.27, 16.87], [2.841, 4.314, 14.028], [6.861, 2.095, 18.072], [8.817, 3.885, 14.986], [10.816, 0.436, 13.767], [3.085, 6.654, 15.152], [9.132, 7.356, 15.103]]}, "notes_on_the_results": {"known_limit": "Where our DFT code holds a lanthanide's 4f shell in the core, it uses pslibrary's PAW files with an added f projector. That projector was set by agreement with VASP, so a repeat in VASP isn't wholly independent. "}, "run_times": ["melt and quench of 2 cells with the learned potential PET-MAD, 64 runs (166 atoms): 2,069 to 6,482 s each on 4 vCPUs (AMD EPYC, Intel Xeon).", "r²SCAN relaxation in our DFT code, 128 runs (166 atoms): 449 to 12,205 s each on 16 vCPUs (AMD EPYC, Intel Xeon).", "HSE06 single point in our DFT code, 3 runs (166 atoms): 586 to 864 s each on 16 vCPUs (AMD EPYC, Intel Xeon)."]}